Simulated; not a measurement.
{"formula": "Cu8O7", "space_group": "Cm", "property": "relaxed structure and formation energy", "method": {"name": "r²SCAN", "program": "dft", "known_error": "On oxides and halides in our tests, it missed measured formation enthalpies by 0.07 eV per atom and volumes by 1% on average. Its competing phases and elements may have used any of our builds. Put on one zero, their energies agreed within 0.13 meV per atom in nine of ten, but about one magnetic run in fifty ended in another state."}, "notes": ["A learned potential took the relaxation's first steps, and DFT finished it. No distortion of lower symmetry was looked for, except any that an order of spins or orbitals brings, so the crystal may be unstable against one.", "The hull is built from a list of measured and predicted phases of these elements, in the same method. Most of those were relaxed by a learned potential and then loosely by DFT, which in a few left the potential's cell as it was.", "In our tests the cohesive energies of 22 transition metals missed by 0.4 eV per atom on average, and a compound carries its elements' errors in proportion.", "A label such as Cu1 counts that element's sites, in the structure's order.", "The formation energy is relative to fcc Cu and O₂ molecules.", "r²SCAN binds monovalent Cu in oxides too weakly against divalent Cu and the metal, by about 0.1 eV for each Cu atom in our test against measurement. So it makes Cu₂O unstable against CuO and Cu, though the real one is stable.", "Without a U, r²SCAN can turn an insulating oxide or halide with moments into a metal.", "r²SCAN can give a metal moments that are too large, or that the real one lacks, and can choose the wrong order."], "caution": "Some of these results are doubtful; see the notes after them.", "values": {"formation_energy_eV_per_atom": -0.643, "energy_above_hull_meV_per_atom": 76, "cohesive_energy_eV_per_atom": 4.05, "band_gap_eV": 0.0, "states_at_fermi_level_per_eV_per_atom": 0.14, "unenhanced_sommerfeld_coefficient_mJ_per_K2_per_mol_of_atoms": 0.33, "density_g_per_cm3": 6.16, "volume_Å3_per_atom": 11.15, "magnetic_order": "ferrimagnetic", "kind_of_order_is_decided_in_this_method": false, "net_moment_μB_per_formula_unit": 0.0, "dimensions_of_bonding": 3, "is_polar": true, "nearest_neighbours_Å": {"Cu–O": 1.84}, "neighbours": {"Cu1": "3 O (1 at 1.85, 1 at 1.87 and 1 at 2.01 Å) and 4 Cu (1 at 2.76, 1 at 2.88 and 2 at 2.89 Å)", "Cu2": "3 O (1 at 1.84, 1 at 1.85 and 1 at 2.20 Å, the nearest two 175° apart) and 6 Cu at 2.76 to 2.98 Å", "Cu3 and Cu6": "4 O at 1.89 to 1.98 Å and 4 Cu at 2.88 to 2.97 Å [CuO₄ square, angles 79 to 97°]", "Cu4": "4 O (1 at 1.90, 1 at 1.92 and 2 at 1.95 Å) and 3 Cu (1 at 2.88 and 2 at 2.89 Å) [CuO₄ square, angles 79 to 99°]", "Cu5": "3 O (1 at 1.84, 1 at 1.89 and 1 at 2.01 Å) and 5 Cu at 2.83 to 2.98 Å", "O1, O3, O4, O5 and O7": "4 Cu at 1.84 to 1.98 Å", "O2": "4 Cu (2 at 1.84, 1 at 1.95 and 1 at 2.20 Å)", "O6": "4 Cu (1 at 1.90 and 3 at 2.01 Å)"}, "lowest_mixture_of_other_formulas": [{"formula": "CuO", "space_group": "C2/c", "share_of_atoms": 0.933, "formation_energy_eV_per_atom": -0.771, "structure_is_from": "the Materials Project"}, {"formula": "Cu", "share_of_atoms": 0.067}], "energy_above_that_mixture_meV_per_atom": 76}, "structure": {"cell": {"a": 11.775, "b": 5.762, "c": 5.724, "beta": 120.57}, "sites": [["Cu", "2a", 0, 0, 0], ["Cu", "2a", 0.2394, 0, 0.4792], ["Cu", "2a", 0.4833, 0, 0.0041], ["Cu", "2a", 0.7452, 0, 0.5123], ["Cu", "4b", 0.2365, 0.2459, 0.0183], ["Cu", "4b", 0.4941, 0.25, 0.5019], ["O", "2a", 0.0627, 0, 0.369], ["O", "2a", 0.2993, 0, 0.9114], ["O", "2a", 0.4199, 0, 0.6184], ["O", "2a", 0.5601, 0, 0.3906], ["O", "2a", 0.6704, 0, 0.1207], ["O", "2a", 0.8089, 0, 0.8906], ["O", "2a", 0.932, 0, 0.6249]], "relaxed_in": "r²SCAN", "before_relaxation": {"source": "a calculated one from the Materials Project", "space_group": "Cm", "cell": {"a": 11.487, "b": 5.884, "c": 5.9, "beta": 120.08}, "sites": [["Cu", "2a", 0, 0, 0], ["Cu", "2a", 0.2352, 0, 0.4723], ["Cu", "2a", 0.479, 0, 0.0007], ["Cu", "2a", 0.7421, 0, 0.5088], ["Cu", "4b", 0.2331, 0.2471, 0.0157], ["Cu", "4b", 0.4902, 0.2465, 0.5], ["O", "2a", 0.0526, 0, 0.359], ["O", "2a", 0.292, 0, 0.9063], ["O", "2a", 0.4231, 0, 0.6308], ["O", "2a", 0.5504, 0, 0.3746], ["O", "2a", 0.6726, 0, 0.1314], ["O", "2a", 0.7983, 0, 0.8684], ["O", "2a", 0.9334, 0, 0.6308]]}}, "notes_on_the_results": {"notes": ["The states at the Fermi level are averaged over about 0.1 eV. Its bands overlap so little that this average may be what gives it most of them, so they and the Sommerfeld coefficient are only rough.", "Through their 3 O, Cu1, Cu2 and Cu5 each share an edge with 1 Cu, and corners with 7 Cu (Cu–O–Cu 97 to 120°). Through their 4 O, Cu3, Cu4 and Cu6 each share edges with 2 Cu, and corners with 8 Cu (Cu–O–Cu 110 to 119°).", "Another structure of this formula, one from the Materials Project in space group C2, lies 11 meV per atom above the crystal.", "The magnetic order is undecided, since the lowest states are too close to rank with confidence.", "It has no gap, as the valence and conduction bands overlap, by at least 0.14 eV."]}, "run_times": {"relaxation_and_ground_state": ["The learned potential PET-MAD, first guess at the structure, which DFT may not use (15 atoms): 15 s on 4 vCPUs (Intel Xeon).", "r²SCAN single point, 2 runs (15 atoms): 18 s (120 k-points, light settings) and 25 s (60 k-points, spin-polarised) on 4 vCPUs (AMD EPYC).", "r²SCAN single point, 57 runs (spin-polarised): from 9 s (15 atoms, 120 k-points, light settings) to 93 s (30 atoms, 288 k-points) on 16 vCPUs, summing to 19 min.", "r²SCAN relaxation, 4 runs (spin-polarised): from 43 s (15 atoms, 245 k-points, 6 steps) to 79 s (30 atoms, 144 k-points, 5 steps) on 16 vCPUs, summing to 3.6 min.", "r²SCAN single point, 4 runs (15 atoms, 120 k-points, spin-polarised, light settings): 19 to 40 s each on 16 vCPUs, summing to 2.3 min.", "r²SCAN single point with band energies, 3 runs (15 atoms, 576 k-points, spin-polarised): from 48 s (bands at 22 k-points) to 1.7 min (bands at 403 k-points) on 16 vCPUs (AMD EPYC), summing to 3.4 min.", "Together these used 7.6 vCPU-hours."]}}